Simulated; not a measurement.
{"formula": "CoAl6Ge2", "space_group": "P-62m", "property": "plasma frequency and Fermi velocity", "method": {"name": "r²SCAN", "program": "The DFT code and BoltzTraP2 26.3.1", "known_error": "In our tests on 28 metals, its plasma frequencies missed the measured ones by 13% in the median and were mostly too high, most of all in the magnets Fe and FeSn, at 1.7 and 2.6 times the measured."}, "notes": ["BoltzTraP2 interpolated the bands from 140 irreducible k-points. The sums over the Fermi surface are at 300 K, without spin–orbit coupling. The plasma frequency is Drude's, unscreened. All electrons are taken to have one mean free path λ, which isn't calculated. Correlations that make electrons heavier are left out.", "The remaining notes are on the crystal's structure and ground state.", "r²SCAN puts the magnetic metals Cr, Fe and Co too low in energy beside many of their compounds, so one that has been made can seem unstable, most of all where that element is among its competing phases."], "values": {"plasma_frequency_eV": 4.9, "rms_fermi_velocity_1e5_m_per_s": 9.25, "resistivity_times_mean_free_path_1e-16_ohm_m2": 19.4, "lowest_plasma_frequency_eV": 3.79, "highest_plasma_frequency_eV": 6.6, "resistivity_times_mean_free_path_along_best_axis_1e-16_ohm_m2": 11.2, "resistivity_times_mean_free_path_along_worst_axis_1e-16_ohm_m2": 30.6}, "structure": {"cell": {"a": 6.615, "c": 3.74}, "sites": [["Co", "1a", 0, 0, 0], ["Al", "3f", 0.3665, 0, 0], ["Al", "3g", 0.7607, 0, 0.5], ["Ge", "2d", "1/3", "2/3", 0.5]], "relaxed_in": "r²SCAN", "starting_structure": "a calculated one from the Alexandria database"}, "ground_state": {"method": "r²SCAN", "program": "dft", "energy_above_hull_meV_per_atom": 65, "magnetic_order": "none"}, "notes_on_the_results": {"notes": ["The plasma frequency is 3.79 eV in the ab plane and 6.60 along c, with a root mean square of 4.90.", "The resistivity times λ is 30.6 × 10⁻¹⁶ Ω m² in the ab plane and 11.2 along c, with a harmonic mean of 19.4."]}, "run_times": {"this_property": ["r²SCAN single point with band energies, 2 runs (9 atoms, 396 k-points): 15 s (bands at 56 k-points) and 21 s (bands at 140 k-points) on 4 vCPUs (AMD EPYC).", "r²SCAN single point with band energies (9 atoms, 396 k-points, bands at 320 k-points): 11 s on 16 vCPUs (AMD EPYC).", "BoltzTraP2, band interpolation and Boltzmann transport, 2 runs (9 atoms): 7 s (6 bands, 56 irreducible k-points) and 9 s (7 bands, 140 irreducible k-points) on 4 vCPUs (AMD EPYC).", "Together these used 6.4 vCPU-minutes."]}}